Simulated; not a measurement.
{"formula": "KMoF4", "space_group": "P-1", "property": "band gap", "method": {"name": "HSE06, without phonons or spin–orbit coupling", "program": "dft", "known_error": "In our one test on a magnet of a 4d or 5d metal HSE06's gap was about 2 eV wider than the measured one, and in 44 magnetic insulators of 3d metals it missed by 0.7 eV on average."}, "notes": ["Whether the gap is direct is judged in the zone of the magnetic cell, which is twice as large as the crystal's primitive cell and folds its bands.", "Excitations within a partly filled d shell can absorb light far below this gap.", "An atomic sphere holds only a third to three quarters of a 4d or 5d ion's spin.", "The remaining notes are on the crystal's structure and ground state.", "The gap in r²SCAN+U may be too narrow, but a U on Mo or W can also open a gap in a crystal that is really a metal.", "r²SCAN+U can choose the wrong magnetic order, or give one to a crystal that really has none."], "values": {"band_gap_eV": 3.63, "gap_type": "indirect, but nearly direct", "least_direct_gap_eV": 3.64, "sizes_of_the_largest_moments_within_atomic_spheres_μB": {"Mo": 1.71}}, "structure": {"cell": {"a": 5.167, "b": 5.759, "c": 7.118, "alpha": 73.95, "beta": 73.97, "gamma": 89.83}, "sites": [["K", "2i", 0.2215, 0.7118, 0.56], ["Mo", "1a", 0, 0, 0], ["Mo", "1e", 0.5, 0.5, 0], ["F", "2i", 0.0031, 0.061, 0.706], ["F", "2i", 0.1923, 0.3459, 0.9238], ["F", "2i", 0.3029, 0.4482, 0.3004], ["F", "2i", 0.3598, 0.8407, 0.907]], "relaxed_in": "r²SCAN+U (U = 2.7 eV on Mo)", "starting_structure": "a calculated one from the Alexandria database"}, "ground_state": {"method": "r²SCAN+U", "program": "dft", "energy_above_hull_meV_per_atom": 15, "band_gap_eV": 3.78, "magnetic_order": "antiferromagnetic"}, "notes_on_the_results": {"notes": ["The remaining notes are on the crystal's structure and ground state.", "The crystal lies 15 meV per atom above another structure of this formula, one from our own calculations in space group Cmcm."]}, "run_times": {"this_property": ["HSE06 single point with band energies (24 atoms, 18 k-points, bands at 6 k-points, spin-polarised): 67 s on 16 vCPUs (AMD EPYC).", "PBEsol+U single point (24 atoms, 8 k-points, spin-polarised): 25 s on 4 vCPUs (Intel Xeon).", "HSE06 single point (24 atoms, 18 k-points, spin-polarised): 14 s on 16 vCPUs (AMD EPYC).", "Together these used 23 vCPU-minutes."]}}